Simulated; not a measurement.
{"series": "Ti(C2H5)Br3* → Ti(C2H4)Br3* + H*, on the clean faces of conductors", "what_changes": "the face", "about": "These values are gathered from the members' own records, and the series may have further members that aren't given here. A pair of members is compared in the methods that have both. The methods disagree on it if two put it in opposite orders, each by more than any stated margin, and it's otherwise too close to tell if one is within that margin. Signs are counted likewise. A percentage is null where the mean size is within the margin. Agreement between methods doesn't show that they're right.", "quantities": [{"quantity": "the reaction's energy, in eV", "methods_and_checks": ["Plane-wave PAW DFT. rev-vdW-DF2 made the structures and vibrations, from starts that learned potentials proposed, and r²SCAN+rVV10, optB88-vdW and RPBE are single points on those structures. optB88-vdW is close kin to rev-vdW-DF2, so their agreement shows little, and RPBE has no dispersion, so it binds large fragments too weakly. A star marks what is adsorbed. Each fragment is alone in its cell on a clean face, where a film that grows is crowded and rough. Energies are electronic, with no zero-point energy unless they say so. Against 9 binding energies of H, O and small molecules on Ru, Rh and Ir, derived from measurements, the mean absolute error was 0.33 eV (29% of the mean size) in rev-vdW-DF2, 0.49 (43%) in r²SCAN+rVV10, 0.33 (29%) in optB88-vdW and 0.29 (25%) in RPBE. In rev-vdW-DF2, all of them were too strong. RPBE's error is mostly that of NH₃ and two alkanes, which it binds too weakly or not at all. In rev-vdW-DF2, 7 differences between them of over 0.2 eV (0.61 on average) were 25% off, and 100% had the right sign. So rev-vdW-DF2 missed our pass mark (0.2 eV and 25%, with differences under 50% off and 85% right in sign). Trends between faces are barely tested. No measured case had a halogen, a precursor or a large ligand, or was on Mo or a compound. In all 26 whole reactions that were checked against tabulated enthalpies (of metal halides, carbonyls and RuO₄), all four methods put the way from the gaseous precursor to the film too far uphill, by a mean 1.6 to 1.9 eV a molecule (47% to 57% of the mean size). Their spread doesn't show this error, and how it's shared among the steps is unknown."], "members": [{"member": "Al₃Ti(110)", "rev-vdW-DF2": 0.36, "r²SCAN+rVV10": 0.36, "optB88-vdW": 0.37, "RPBE": 0.52}, {"member": "γ-TiAl(110)", "rev-vdW-DF2": 0.07, "r²SCAN+rVV10": 0.07, "optB88-vdW": 0.08, "RPBE": 0.26}], "agreement": {"margin": 0.05, "all methods but RPBE": {"on_each_member's_sign": {"agree": 2, "disagree": 0}, "on_each_pair's_order": {"agree": 1, "disagree": 0}}, "all methods": {"on_each_member's_sign": {"agree": 2, "disagree": 0}, "on_each_pair's_order": {"agree": 1, "disagree": 0}}, "r²SCAN+rVV10 against rev-vdW-DF2": {"on_each_member's_sign": {"agree": 2, "disagree": 0}, "on_each_pair's_order": {"agree": 1, "disagree": 0}, "mean_difference": 0.0, "mean_absolute_difference_as_percent_of_the_mean_size": 0.0, "mean_absolute_difference_in_changes_between_members_as_percent_of_their_mean_size": 0.0}, "optB88-vdW against rev-vdW-DF2": {"on_each_member's_sign": {"agree": 2, "disagree": 0}, "on_each_pair's_order": {"agree": 1, "disagree": 0}, "mean_difference": 0.01, "mean_absolute_difference_as_percent_of_the_mean_size": 4.7, "mean_absolute_difference_in_changes_between_members_as_percent_of_their_mean_size": 0.0}, "RPBE against rev-vdW-DF2": {"on_each_member's_sign": {"agree": 2, "disagree": 0}, "on_each_pair's_order": {"agree": 1, "disagree": 0}, "mean_difference": 0.175, "mean_absolute_difference_as_percent_of_the_mean_size": 81.4, "mean_absolute_difference_in_changes_between_members_as_percent_of_their_mean_size": 10.3}}}, {"quantity": "the barrier, as the rise from the reactants to the highest of them, the top and the products, in eV", "methods_and_checks": ["Plane-wave PAW DFT. rev-vdW-DF2 made the structures and vibrations, from starts that learned potentials proposed, and r²SCAN+rVV10, optB88-vdW and RPBE are single points on those structures. optB88-vdW is close kin to rev-vdW-DF2, so their agreement shows little, and RPBE has no dispersion, so it binds large fragments too weakly. A star marks what is adsorbed. Each fragment is alone in its cell on a clean face, where a film that grows is crowded and rough. Energies are electronic, with no zero-point energy unless they say so. Against 15 barriers of small molecules on Ru, Rh, Ir and NiAl, derived from measurements (three are those of functionals that match molecular beams, one of them RPBE), the mean absolute error was 0.41 eV (46% of the mean size) in rev-vdW-DF2, 0.50 (55%) in r²SCAN+rVV10, 0.35 (39%) in optB88-vdW and 0.16 (18%) in RPBE. On average rev-vdW-DF2 put the 7 from the gas 0.56 eV (77%) too low, the 5 splittings on the surface 0.29 eV (31%) too low and the 3 recombinations 0.28 eV (22%) too high. In rev-vdW-DF2, 29 differences between them of over 0.2 eV (0.87 on average) were 58% off, and 86% had the right sign. So rev-vdW-DF2 missed our pass mark (0.2 eV and 25%, with differences under 50% off and 85% right in sign). RPBE met it. Trends between faces are barely tested. No measured case had a halogen, a precursor or a large ligand, or was on Mo or a silicide. In all 26 whole reactions that were checked against tabulated enthalpies (of metal halides, carbonyls and RuO₄), all four methods put the way from the gaseous precursor to the film too far uphill, by a mean 1.6 to 1.9 eV a molecule (47% to 57% of the mean size). Their spread doesn't show this error, and how it's shared among the steps is unknown."], "members": [{"member": "Al₃Ti(110)", "rev-vdW-DF2": 1.47, "r²SCAN+rVV10": 1.51, "optB88-vdW": 1.54, "RPBE": 1.63}, {"member": "γ-TiAl(110)", "note": "Further bonds part past its top.", "rev-vdW-DF2": 0.94, "r²SCAN+rVV10": 0.97, "optB88-vdW": 0.95, "RPBE": 0.91}], "agreement": {"margin": 0.05, "all methods but RPBE": {"on_each_member's_sign": {"agree": 2, "disagree": 0}, "on_each_pair's_order": {"agree": 1, "disagree": 0}}, "all methods": {"on_each_member's_sign": {"agree": 2, "disagree": 0}, "on_each_pair's_order": {"agree": 1, "disagree": 0}}, "r²SCAN+rVV10 against rev-vdW-DF2": {"on_each_member's_sign": {"agree": 2, "disagree": 0}, "on_each_pair's_order": {"agree": 1, "disagree": 0}, "mean_difference": 0.035, "mean_absolute_difference_as_percent_of_the_mean_size": 2.9, "mean_absolute_difference_in_changes_between_members_as_percent_of_their_mean_size": 1.9}, "optB88-vdW against rev-vdW-DF2": {"on_each_member's_sign": {"agree": 2, "disagree": 0}, "on_each_pair's_order": {"agree": 1, "disagree": 0}, "mean_difference": 0.04, "mean_absolute_difference_as_percent_of_the_mean_size": 3.3, "mean_absolute_difference_in_changes_between_members_as_percent_of_their_mean_size": 11.3}, "RPBE against rev-vdW-DF2": {"on_each_member's_sign": {"agree": 2, "disagree": 0}, "on_each_pair's_order": {"agree": 1, "disagree": 0}, "mean_difference": 0.065, "mean_absolute_difference_as_percent_of_the_mean_size": 7.9, "mean_absolute_difference_in_changes_between_members_as_percent_of_their_mean_size": 35.8}}}]}